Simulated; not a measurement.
{"formula": "FeSb(PO4)2", "space_group": "P2_1/m", "property": "dielectric response", "method": {"name": "r²SCAN+U+rVV10 (U = 2.5 eV on Fe) finite displacements for the vibrations and the Born charges, by forces and Berry phases, and HSE06 perturbation theory for the electronic permittivity, at 0 K, in its magnetic order and averaged over that order's domains", "program": "dft", "known_error": "In our tests of this method on magnetic insulators in which HSE06 gave a value, most of them with a U, the electronic permittivity was typically 5% from the measured one (12 crystals, whose mean errors reached 10%), and the static one typically 7% (15, many measured at room temperature, whose mean errors reached 21%)."}, "notes": ["Perturbation theory here doesn't take r²SCAN with spin, so the electronic permittivity is HSE06's, on the same structure.", "The indices and the reflectance, at normal incidence, hold well below the gap and above the vibrations, and the polarisability is by Clausius and Mossotti's relation. A single permittivity is a mean over directions, and the single index and the reflectance follow from the mean electronic permittivity. The principal indices are listed lowest first, and the birefringence is their spread.", "Tensors have x along a and y in the plane of a and b, and a Born tensor is that of the atom at its site's listed position, with a row for each direction of the field. An element's sites are numbered in the structure's order.", "The listed frequencies are harmonic, at Γ and transverse, with each degenerate set given once. Stability away from Γ wasn't calculated.", "The values leave out spin–orbit coupling.", "The remaining notes are on the crystal's structure and ground state.", "In our tests on oxides, the gap in r²SCAN with a U missed measured ones by 0.5 eV on average, and was about as often too wide as too narrow.", "r²SCAN+U+rVV10 can choose the wrong magnetic order, or give one to a crystal that really has none."], "caution": "Some of these results are doubtful; see the notes after them.", "structure": {"cell": {"a": 4.86, "b": 6.319, "c": 9.874, "beta": 99.29}, "sites": [["Fe", "2e", 0.1522, 0.25, 0.2087], ["Sb", "2e", 0.2713, 0.25, 0.6723], ["P", "2e", 0.7583, 0.25, 0.3966], ["P", "2e", 0.854, 0.25, 0.8918], ["O", "2e", 0.1538, 0.25, 0.8553], ["O", "2e", 0.442, 0.25, 0.3724], ["O", "2e", 0.8603, 0.25, 0.5501], ["O", "2e", 0.8852, 0.25, 0.0479], ["O", "4f", 0.1166, 0.5678, 0.6798], ["O", "4f", 0.3025, 0.55, 0.1694]], "relaxed_in": "r²SCAN+U+rVV10 (U = 2.5 eV on Fe)", "starting_structure": "a calculated one from the Materials Project"}, "values": {"static_permittivity": 14.7, "electronic_permittivity": 3.65, "ionic_permittivity": 11.0, "refractive_index": 1.91, "principal_refractive_indices": [1.793, 1.948, 1.984], "birefringence": 0.191, "reflectance_below_the_gap": 0.098, "electronic_polarisability_Å3_per_formula_unit": 16.7, "static_permittivity_tensor": [[10.9, 0, 4.2], [0, 22.5, 0], [4.2, 0, 10.6]], "electronic_permittivity_tensor": [[3.39, 0, 0.27], [0, 3.94, 0], [0.27, 0, 3.62]], "born_charges_e": [{"site": "Fe", "mean": 3.89, "tensor": [[3.3, 0, 0.45], [0, 4.44, 0], [0.67, 0, 3.95]]}, {"site": "Sb", "mean": 4.35, "tensor": [[4.27, 0, 0.66], [0, 5.09, 0], [1.06, 0, 3.68]]}, {"site": "P1", "mean": 3.91, "tensor": [[4.02, 0, 0.37], [0, 3.42, 0], [0.21, 0, 4.28]]}, {"site": "P2", "mean": 4.15, "tensor": [[3.32, 0, 0.56], [0, 4.17, 0], [-0.59, 0, 4.96]]}, {"site": "O1", "mean": -1.78, "tensor": [[-2.24, 0, 0.72], [0, -1.14, 0], [1.29, 0, -1.95]]}, {"site": "O2", "mean": -2.04, "tensor": [[-2.97, 0, -0.92], [0, -1.11, 0], [-0.81, 0, -2.04]]}, {"site": "O3", "mean": -2.03, "tensor": [[-2.09, 0, -0.98], [0, -0.99, 0], [-1.17, 0, -3.0]]}, {"site": "O4", "mean": -2.07, "tensor": [[-1.11, 0, -0.58], [0, -1.13, 0], [-0.56, 0, -3.98]]}, {"site": "O5", "mean": -2.1, "tensor": [[-1.63, 0.11, 0.49], [0.68, -3.29, 0.05], [0.4, 0.2, -1.37]]}, {"site": "O6", "mean": -2.1, "tensor": [[-1.62, -0.07, -0.62], [-0.13, -3.09, 0.4], [-0.44, 0.35, -1.58]]}], "infrared_active_frequencies_cm-1": [104, 117, 164, 165, 184, 196, 200, 224, 246, 260, 274, 307, 312, 333, 335, 358, 402, 486, 503, 505, 515, 529, 582, 618, 686, 958, 959, 967, 974, 990, 1070, 1098, 1203], "permittivity_that_each_adds": [0.1, 2.19, 4.71, 0.06, 0.36, 0.05, 0.03, 0.0, 0.53, 0.15, 0.25, 0.07, 0.33, 0.18, 0.09, 0.63, 0.01, 0.06, 0.01, 0.01, 0.17, 0.04, 0.01, 0.07, 0.1, 0.24, 0.03, 0.12, 0.03, 0.02, 0.28, 0.08, 0.0], "other_optical_frequencies_cm-1": [20, 72, 84, 97, 120, 133, 137, 181, 192, 193, 229, 234, 258, 282, 283, 299, 309, 361, 394, 402, 474, 510, 524, 526, 540, 596, 615, 696, 959, 959, 977, 980, 997, 1049, 1071, 1102], "highest_polar_longitudinal_frequency_cm-1": 1218}, "ground_state": {"method": "r²SCAN+U+rVV10", "program": "dft", "energy_above_hull_meV_per_atom": 44, "magnetic_order": "antiferromagnetic"}, "notes_on_the_results": {"notes": ["Of the 11.0 that the ions add to the mean permittivity, 4.71 comes from the vibration at 164 cm⁻¹ (kinetic energy 49% Fe and 33% O) and 2.19 from that at 117 cm⁻¹ (52% Sb, 30% O and 10% Fe). The lowest vibration that adds 0.1 or more is at 104 cm⁻¹ (34% Sb, 34% O, 19% Fe and 12% P), and adds 0.10. The polar vibrations' mean frequency, weighted by what each adds and taken over inverse squares, is 169 cm⁻¹.", "The lowest optical vibration's kinetic energy is 88% O and 12% Sb, and the highest one's 60% O and 40% P.", "The lowest vibration at Γ, at 20 cm⁻¹, is too near zero to tell whether the crystal would distort.", "The structure's symmetry forbids piezoelectricity.", "For comparison, the crystal was relaxed again and calculated wholly in PBEsol, with a U of 3.5 eV on Fe, without dispersion forces. Its volume there is 2.1% larger, and its space group is P-1. Its gap on the k-mesh is then 1.63 eV. That gives a mean electronic permittivity of 4.48 and a static one of 20.6, with the lowest vibration at 50 cm⁻¹. That relaxation, and any run in PBEsol with phonons or Berry phases, count in this record's times, but not in its values.", "The remaining notes are on the crystal's structure and ground state.", "The crystal's relaxation moved far from the starting structure.", "The crystal's strongest bonds, judged by their lengths, formed layers before its relaxation, and now form a three-dimensional network."]}, "run_times": {"this_property": ["r²SCAN+U+rVV10 finite-difference Γ-point phonons with their ground state (48 atoms, 36 k-points, spin-polarised): 69 min on 16 vCPUs (Intel Xeon).", "r²SCAN+U+rVV10 single point with Berry-phase polarisation, 73 runs (48 atoms, 54 k-points, spin-polarised): 30 s to 3.9 min each on 16 vCPUs (Intel Xeon), summing to 2.1 h.", "HSE06 single point (48 atoms, 8 k-points, spin-polarised): 2.1 min on 16 vCPUs (Intel Xeon).", "HSE06 DFPT permittivity and Born charges with their ground state (48 atoms, 8 k-points, further k-points of its own for the field's response, spin-polarised): 22 min on 32 vCPUs (Intel Xeon).", "PBEsol+U single point, 2 runs (48 atoms, spin-polarised): 14 s (20 k-points) and 93 s (72 k-points) on 16 vCPUs (Intel Xeon).", "PBEsol+U relaxation (48 atoms, 20 k-points, spin-polarised, 13 steps): 57 s on 16 vCPUs (Intel Xeon).", "PBEsol+U single point with band energies, 3 runs (48 atoms, 72 k-points, spin-polarised): from 1.9 min (bands at 15 k-points) to 2.8 min (bands at 102 k-points) on 16 vCPUs (Intel Xeon), summing to 6.8 min.", "PBEsol+U DFPT Γ-point phonons, permittivity and Born charges with their ground state (48 atoms, 30 k-points, further k-points of its own for the field's response, spin-polarised): 71 min on 16 vCPUs (Intel Xeon).", "Together these used 85 vCPU-hours."]}}